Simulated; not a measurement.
{"material": "amorphous SiO₂/largely crystalline HfO₂ with an oxide layer of 75% Nb and 25% Lu", "family": "dipole layers between amorphous silica and largely crystalline hafnia", "design": {"dopant": "Lu", "codopant": "Nb", "share": 75}, "added_cations_1e14_per_cm2": {"Lu": 1.81, "Nb": 5.44}, "method": "Learned potentials made this structure. NEP89 quenched the two films, and PET-MAD relaxed them, and then, with every mass set to 25 u, melted the middle of the stack at 5000 K, held it at 3200 K for 4.5 ps, cooled it to 1400 K in 9 ps and then to 100 K, and relaxed it. r²SCAN at 500 eV (PAW, Γ point, dipole correction) then relaxed it for up to 12 steps, towards 0.12 eV/Å. Atoms tagged 0 stayed where the potentials put them, and those tagged 2 moved as one body. The undoped stacks' and crystalline oxides' values were calculated beforehand in the DFT code, with the same PAW files. A threshold shift is the vacuum step of a blank, which is the same stack with a layer of HfO₂, less this stack's.", "check_against_measurements": "This method missed its check: for six elements, differences between mean shifts were 0.32 V off, where 0.25 was allowed and predicting no change gives 0.44. That supports a large change's direction, and not its size. The other quantities are unchecked. No measured shift was compared for Lu. No measured shift was compared for Nb.", "limits": "There is no silicon channel, gate metal or fixed charge, and the layer was put at the interface by hand. The potentials have no explicit long-range electrostatics. PET-MAD's energies favour large dipoles more than r²SCAN's do, so it probably exaggerates differences between layers. The slab's free faces can set its gap. The melt's height is fixed by an assumed volume for each oxide, which the added thickness mostly repeats.", "note": "This is one small glass. Its step scatters from glass to glass by 0.6 to 1.2 V, depending on the layer, so only the mean of many is a prediction. A state's shares are as the DFT code divides it among the atoms, and another division would give other shares.", "zero_of_the_shifts": "The blank only adds HfO₂ to HfO₂, which should shift nothing, yet its vacuum step lies 0.26 ± 0.05 V from that of the stack with no layer, for an unknown cause. So the zero of these shifts is unsure by about that much, and those from the blank were mostly more negative than the measured ones. This layer's mean shift is negative from the blank and positive from the stack with no layer, so the calculation doesn't show which way it moves a threshold.", "threshold_shift_of_all_cells_V": {"mean": -0.07, "standard_error": 0.066, "cells": 128, "mean_from_the_stack_with_no_layer": 0.194}, "r2SCAN": {"vacuum_step_hafnia_less_silica_eV": -3.184, "slab_gap_eV": 0.49, "highest_filled_state_shares": {"O": 0.93, "Si": 0.06, "Hf": 0.0, "Nb": 0.01, "Lu": 0.0}, "lowest_empty_state_shares": {"O": 0.31, "Si": 0.0, "Hf": 0.02, "Nb": 0.66, "Lu": 0.0}, "threshold_shift_V": 1.614, "largest_force_left_eV_per_angstrom": 0.204, "dopants": {"Lu": {"effective_coordination_number": 5.35, "oxygen_bond_angstrom": 2.224, "share_of_its_oxygens_on_Si": 0.11, "share_of_its_oxygens_on_Hf": 0.44}, "Nb": {"effective_coordination_number": 4.89, "oxygen_bond_angstrom": 1.93, "share_of_its_oxygens_on_Si": 0.22, "share_of_its_oxygens_on_Hf": 0.52}}, "Si_O_Si_bridges": 44, "oxygens_on_one_Si": 8, "O_O_bonds": 0}, "structure_from_the_learned_potentials": {"cell_angstrom": [10.5, 10.5, 29.0], "elements": "O Si Si O O Si Si O O Si O O O O O O Si Si O O O O O Si O O O O O Si O O Si Si Si O O O O O Si O Si O O Si O Si O O O O O O Si Si Si O Si O Si O O O O O Si Si Si O O O O O O O Hf O O Hf Hf O Hf O Hf O O Hf O O O Hf O O Hf O Hf O O Hf O O O O Hf O O O Hf Hf O O O Hf O Hf O Hf O O O Hf O Hf O Hf O O O Hf O O Hf O O Hf O Hf O O O Hf O O O Nb O Nb Nb O Lu O Nb O O O O Nb O O Lu O O O O O O Nb O O", "tags": "01110110100100100000110011110000010110001101001101000110001101001101100012212112121121211212222111121122221221122221211121122112121112212211212211111111111111111111111111", "positions_angstrom": [[3.617, 1.126, 7.146], [0.242, 2.255, 11.11], [8.256, 0.837, 11.791], [8.242, 0.682, 10.165], [2.63, 7.328, 5.319], [6.85, 5.537, 11.453], [3.029, 1.438, 11.203], [6.095, 4.151, 5.556], [7.082, 6.513, 12.767], [1.507, 3.139, 5.942], [9.418, 0.23, 5.773], [2.112, 8.333, 9.83], [2.141, 4.634, 5.703], [0.182, 6.115, 5.765], [6.078, 2.741, 9.867], [10.441, 2.784, 5.61], [6.279, 2.517, 5.746], [1.749, 6.162, 6.095], [7.219, 9.412, 6.625], [8.988, 1.961, 7.696], [2.928, 10.354, 11.472], [9.585, 1.732, 12.102], [2.459, 2.173, 5.045], [8.832, 9.543, 6.726], [6.253, 4.115, 12.019], [4.589, 8.511, 10.742], [8.476, 7.982, 10.243], [1.297, 4.947, 13.143], [9.32, 8.074, 6.329], [2.61, 7.685, 8.415], [4.846, 8.746, 6.086], [6.202, 2.205, 7.345], [6.778, 5.261, 6.547], [9.404, 9.554, 14.049], [9.443, 6.507, 6.701], [0.125, 1.452, 9.7], [6.776, 1.455, 12.033], [1.699, 2.822, 7.537], [9.465, 6.393, 8.332], [7.808, 2.2, 5.294], [0.014, 5.012, 12.14], [5.725, 6.213, 10.509], [3.26, 8.761, 5.862], [10.347, 6.314, 11.164], [5.09, 1.649, 5.03], [9.194, 1.832, 6.071], [2.944, 1.611, 9.616], [3.052, 8.807, 11.064], [9.324, 9.931, 8.224], [8.138, 5.327, 10.509], [3.969, 6.852, 8.728], [2.619, 8.9, 7.34], [6.53, 4.688, 8.046], [0.49, 9.265, 13.8], [5.859, 2.643, 11.456], [3.077, 2.262, 8.173], [6.088, 8.315, 6.992], [6.265, 6.781, 6.502], [9.14, 6.578, 9.994], [1.684, 2.05, 11.864], [3.602, 1.123, 5.515], [4.318, 2.206, 11.811], [8.343, 5.433, 6.202], [1.749, 6.509, 7.703], [8.518, 10.068, 12.803], [4.194, 9.678, 16.871], [5.746, 3.326, 8.423], [9.28, 0.889, 8.931], [5.167, 7.443, 9.668], [5.972, 8.356, 8.625], [3.092, 10.142, 5.012], [4.138, 3.494, 8.273], [4.679, 2.776, 15.534], [0.125, 8.009, 21.964], [0.174, 9.76, 23.919], [3.921, 6.222, 20.223], [1.54, 9.758, 22.444], [2.317, 2.9, 16.662], [6.271, 0.966, 18.388], [6.789, 2.752, 22.463], [10.291, 8.076, 19.826], [5.378, 1.006, 21.974], [5.776, 4.185, 16.219], [9.141, 2.718, 20.094], [9.38, 4.502, 23.555], [1.569, 10.251, 16.667], [8.233, 9.756, 23.984], [7.677, 2.72, 18.561], [3.421, 10.198, 14.243], [7.9, 4.501, 22.176], [2.991, 7.696, 15.426], [6.789, 6.252, 22.462], [2.976, 9.756, 23.979], [8.234, 6.256, 23.984], [1.54, 2.757, 22.442], [9.156, 9.815, 20.141], [7.776, 6.312, 18.475], [3.885, 2.752, 20.047], [10.218, 3.07, 15.609], [6.792, 9.754, 22.458], [1.201, 7.864, 18.363], [3.967, 9.657, 19.902], [5.419, 2.752, 23.935], [5.373, 4.501, 21.976], [1.539, 6.258, 22.444], [2.655, 8.009, 22.16], [8.799, 8.127, 18.327], [7.903, 8.004, 22.171], [9.379, 8.004, 23.554], [5.038, 4.466, 19.902], [8.754, 4.514, 18.427], [5.374, 7.997, 21.976], [8.233, 2.751, 23.988], [9.381, 1.005, 23.553], [5.42, 6.25, 23.935], [2.541, 9.52, 18.373], [0.123, 4.507, 21.963], [4.937, 0.993, 19.859], [7.522, 3.098, 16.513], [1.239, 2.745, 20.268], [0.176, 2.758, 23.92], [10.196, 4.513, 19.882], [6.498, 6.284, 20.183], [4.122, 4.506, 23.557], [5.418, 9.754, 23.925], [5.097, 7.921, 19.872], [9.222, 6.335, 20.017], [2.657, 1.006, 22.158], [1.23, 9.889, 20.028], [4.122, 8.005, 23.557], [1.192, 6.264, 20.391], [6.472, 9.654, 20.318], [10.265, 1.049, 19.83], [2.653, 4.51, 22.16], [0.175, 6.256, 23.921], [7.663, 9.797, 18.708], [0.128, 1.012, 21.962], [4.123, 1.004, 23.555], [3.55, 4.491, 18.386], [3.278, 1.098, 18.357], [7.906, 1.004, 22.168], [2.385, 6.16, 18.832], [2.976, 2.757, 23.971], [2.976, 6.259, 23.976], [0.081, 3.839, 10.996], [8.47, 3.551, 14.712], [7.748, 6.324, 16.416], [7.375, 6.867, 14.625], [2.319, 8.824, 14.074], [6.007, 8.093, 15.045], [3.538, 1.081, 15.96], [8.796, 0.935, 18.218], [4.708, 7.87, 16.435], [2.674, 8.003, 12.439], [4.805, 5.991, 16.38], [3.666, 7.691, 18.241], [8.782, 8.109, 14.494], [2.368, 2.885, 18.584], [6.212, 8.074, 18.098], [6.888, 4.805, 14.643], [1.584, 3.596, 14.687], [7.978, 2.067, 14.078], [6.438, 2.782, 20.281], [1.527, 1.467, 14.749], [9.486, 0.077, 15.368], [0.658, 1.698, 18.095], [6.218, 4.435, 18.26], [0.342, 1.159, 16.162], [9.308, 4.639, 13.283], [1.081, 4.582, 18.413]]}, "structure_after_r2SCAN": {"cell_angstrom": [10.5, 10.5, 29.0], "elements": "O Si Si O O Si Si O O Si O O O O O O Si Si O O O O O Si O O O O O Si O O Si Si Si O O O O O Si O Si O O Si O Si O O O O O O Si Si Si O Si O Si O O O O O Si Si Si O O O O O O O Hf O O Hf Hf O Hf O Hf O O Hf O O O Hf O O Hf O Hf O O Hf O O O O Hf O O O Hf Hf O O O Hf O Hf O Hf O O O Hf O Hf O Hf O O O Hf O O Hf O O Hf O Hf O O O Hf O O O Nb O Nb Nb O Lu O Nb O O O O Nb O O Lu O O O O O O Nb O O", "tags": "01110110100100100000110011110000010110001101001101000110001101001101100012212112121121211212222111121122221221122221211121122112121112212211212211111111111111111111111111", "positions_angstrom": [[3.617, 1.126, 7.146], [0.159, 2.254, 11.11], [8.148, 0.839, 11.707], [8.168, 0.713, 10.096], [2.63, 7.328, 5.319], [6.799, 5.53, 11.352], [2.972, 1.441, 11.186], [6.095, 4.151, 5.556], [6.95, 6.608, 12.634], [1.507, 3.139, 5.942], [9.418, 0.23, 5.773], [2.106, 8.343, 9.823], [2.141, 4.634, 5.703], [0.182, 6.115, 5.765], [6.044, 2.739, 9.867], [10.441, 2.784, 5.61], [6.279, 2.517, 5.746], [1.749, 6.162, 6.095], [7.219, 9.412, 6.625], [8.988, 1.961, 7.696], [2.849, 10.35, 11.497], [9.513, 1.667, 12.09], [2.459, 2.173, 5.045], [8.832, 9.543, 6.726], [6.185, 4.13, 12.009], [4.593, 8.496, 10.756], [8.029, 7.734, 10.254], [1.113, 5.03, 13.075], [9.32, 8.074, 6.329], [2.61, 7.685, 8.415], [4.846, 8.746, 6.086], [6.202, 2.205, 7.345], [6.778, 5.261, 6.547], [9.226, 9.611, 13.936], [9.443, 6.507, 6.701], [0.093, 1.437, 9.713], [6.683, 1.455, 11.993], [1.699, 2.822, 7.537], [9.465, 6.393, 8.332], [7.808, 2.2, 5.294], [-0.16, 5.075, 12.06], [5.613, 6.11, 10.444], [3.26, 8.761, 5.862], [10.218, 6.355, 11.077], [5.09, 1.649, 5.03], [9.194, 1.832, 6.071], [2.923, 1.585, 9.606], [3.056, 8.803, 11.041], [9.324, 9.931, 8.224], [8.096, 5.164, 10.478], [3.969, 6.852, 8.728], [2.619, 8.9, 7.34], [6.53, 4.688, 8.046], [0.291, 9.343, 13.589], [5.786, 2.668, 11.439], [3.077, 2.262, 8.173], [6.088, 8.315, 6.992], [6.265, 6.781, 6.502], [8.963, 6.539, 9.936], [1.635, 2.102, 11.839], [3.602, 1.123, 5.515], [4.24, 2.236, 11.809], [8.343, 5.433, 6.202], [1.749, 6.509, 7.703], [8.307, 10.047, 12.696], [3.902, 9.811, 16.833], [5.746, 3.326, 8.423], [9.262, 0.891, 8.908], [5.186, 7.435, 9.658], [5.972, 8.356, 8.625], [3.092, 10.142, 5.012], [4.138, 3.494, 8.273], [3.984, 3.219, 15.133], [-0.493, 8.148, 21.734], [-0.444, 9.899, 23.689], [3.33, 6.35, 19.99], [0.922, 9.898, 22.214], [1.85, 2.848, 16.517], [5.688, 1.14, 18.134], [6.17, 2.891, 22.232], [9.738, 8.222, 19.585], [4.759, 1.146, 21.744], [5.367, 4.398, 15.918], [8.582, 2.857, 19.869], [8.762, 4.642, 23.324], [1.37, 10.435, 16.402], [7.614, 9.895, 23.754], [7.118, 2.856, 18.337], [3.375, 10.346, 14.188], [7.282, 4.641, 21.946], [2.611, 7.916, 15.286], [6.17, 6.392, 22.232], [2.357, 9.896, 23.748], [7.616, 6.395, 23.754], [0.921, 2.897, 22.211], [8.574, 9.944, 19.951], [7.237, 6.453, 18.274], [3.309, 2.905, 19.871], [10.02, 3.224, 15.386], [6.174, 9.893, 22.228], [0.656, 8.011, 18.131], [3.397, 9.763, 19.728], [4.8, 2.891, 23.705], [4.755, 4.641, 21.746], [0.92, 6.398, 22.214], [2.036, 8.148, 21.93], [8.268, 8.285, 18.116], [7.285, 8.143, 21.941], [8.76, 8.144, 23.324], [4.479, 4.608, 19.652], [8.208, 4.648, 18.21], [4.756, 8.137, 21.745], [7.615, 2.891, 23.758], [8.762, 1.144, 23.323], [4.801, 6.39, 23.705], [2.024, 9.637, 18.159], [-0.495, 4.646, 21.733], [4.382, 1.116, 19.634], [7.014, 3.207, 16.301], [0.657, 2.865, 20.062], [-0.442, 2.897, 23.69], [9.635, 4.648, 19.643], [5.907, 6.394, 19.979], [3.503, 4.645, 23.326], [4.8, 9.894, 23.695], [4.511, 8.044, 19.64], [8.656, 6.477, 19.798], [2.039, 1.145, 21.928], [0.652, 10.008, 19.818], [3.504, 8.144, 23.326], [0.618, 6.4, 20.146], [5.887, 9.818, 20.086], [9.687, 1.171, 19.595], [2.035, 4.65, 21.93], [-0.444, 6.395, 23.691], [7.118, 9.935, 18.503], [-0.49, 1.151, 21.732], [3.505, 1.144, 23.325], [2.99, 4.608, 18.155], [2.796, 1.216, 18.236], [7.287, 1.144, 21.938], [1.828, 6.297, 18.584], [2.358, 2.896, 23.741], [2.358, 6.398, 23.746], [-0.05, 3.827, 11.011], [8.251, 3.746, 14.597], [7.338, 6.434, 16.261], [7.106, 7.037, 14.439], [2.145, 9.069, 13.887], [5.669, 8.22, 14.844], [3.279, 1.174, 15.874], [8.216, 1.072, 18.054], [4.345, 8.054, 16.214], [2.638, 8.026, 12.429], [4.416, 6.166, 16.219], [3.135, 7.815, 18.004], [8.583, 8.213, 14.497], [1.837, 2.998, 18.433], [5.716, 8.154, 17.923], [6.608, 4.989, 14.469], [1.829, 3.62, 14.371], [7.817, 2.253, 13.965], [5.855, 2.925, 20.062], [1.361, 1.552, 14.489], [9.309, 0.216, 15.174], [0.174, 1.739, 17.889], [5.663, 4.551, 18.008], [0.114, 1.415, 15.883], [9.094, 4.794, 13.189], [0.54, 4.678, 18.199]]}, "run_times": ["melt and quench of 2 cells with the learned potential PET-MAD, 64 runs (170 atoms): 2,197 to 5,024 s each on 4 vCPUs (AMD EPYC, Intel Xeon).", "r²SCAN relaxation, 128 runs (170 atoms): 110 to 1,292 s each on 16 vCPUs (AMD EPYC, Intel Xeon).", "HSE06 single point, 4 runs (170 atoms): 473 to 808 s each on 16 vCPUs (AMD EPYC, Intel Xeon)."]}